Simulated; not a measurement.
{"material": "amorphous Ge₅₁Ta₄₉ oxide", "family": "optical oxide films and glasses", "design": {"base": "Ge", "second": "Ta", "second_percent": 49, "third": null, "third_percent": 0, "fourth": null, "fourth_percent": 0}, "nominal_atomic_percent": {"Ge": 15.72, "O": 69.18, "Ta": 15.1}, "method": "The learned potential PET-MAD-S 1.6 cooled 6 melts of about 102 atoms (starting temperature 4000 to 4300 K) at 88 to 94 K/ps, with its pressure corrected to DFT's, to 45% of their starting temperature, and then to 300 K in a few ps. r²SCAN+rVV10 then relaxed each glass's atoms and volume at 0 K. Springs kept the hot anions from pairing. So fast a quench leaves more disorder than a real glass has, and the composition may really crystallise or unmix. VASP then calculated the cells in r²SCAN+rVV10 at one k-point, without spin. A cell counts as relaxed if no force is over 0.15 eV/Å. A learned potential proposes how the ions follow a strain or a field, and directions in which it slides are pinned. That can leave one cell's modulus a fifth too high. The moduli are Voigt's averages, an upper bound. Neighbours are counted within 1.32 times the cation's usual distance to its three nearest anions, and their means are over the cations. The mean bond length averages each kind of bond's median. The formation energy is from the elements' crystals and molecules, whose runs had their own cutoff and k-meshes, with no correction. The electrons' responses are plain r²SCAN's. The spectrum is of independent electrons on a finer mesh, with the empty bands raised by HSE06's shift. Tauc's line is fitted where α is 30,000 to 200,000 per cm, and no gap is given where it ends well below the cells' lowest transitions. The index is at 633 nm, from ε∞ in a finite field, with that spectrum's dispersion.", "check_against_measurements": {"summary": "Against measurements on dense films and bulk glasses of oxides and oxynitrides, this method's mean error, and its root-mean-square error in a change, were: density 1% low and 5% (45 cases); Young's modulus 18% low and 21% (29 cases); index 1% high and 3% (34 cases); dielectric constant κ 3% low and 37% (76 cases); Tauc gap 13% low and 23% (31 cases, and 1 with no value). Over amorphous materials of all sorts, they were 1% high and 2% for 50 bond lengths, and 1% high and 13% for 53 coordination numbers. No formation energy or thermal conductivity was compared.", "properties": {"density": {"bar": "met", "least_change_taken_as_resolved": "12%"}, "Young's modulus": {"bar": "missed, with an error in a change of 21% (23% among films), against a bar of 11% and 64% for predicting no change", "least_change_taken_as_resolved": "26%"}, "refractive index": {"bar": "missed, with an error in a change of 4.1% among films, against a bar of 3.5% and 19% for predicting no change", "least_change_taken_as_resolved": "7%"}, "dielectric constant κ": {"bar": "missed, with an error in a change of 37% (45% among films), against a bar of 15% and 90% for predicting no change", "least_change_taken_as_resolved": "57%"}, "Tauc gap": {"bar": "missed, with an error in a change of 23%, against a bar of 9% and 39% for predicting no change", "least_change_taken_as_resolved": "26%"}, "mean bond length": {"bar": "missed, with an error in a change of 2.7% among films, against a bar of 2% and 22% for predicting no change", "least_change_taken_as_resolved": "4%"}, "mean coordination number": {"bar": "missed, with an error in a change of 13% (15% among films), against a bar of 10% and 69% for predicting no change", "least_change_taken_as_resolved": "17%"}}}, "density_g_per_cm3": {"mean": 5.777, "standard_error": 0.056, "cells": 6}, "youngs_modulus_gpa": {"mean": 76.813, "standard_error": 3.193, "cells": 5}, "refractive_index": {"mean": 1.894, "standard_error": 0.014, "cells": 4}, "static_dielectric_constant": {"mean": 11.084, "standard_error": 0.36, "cells": 4}, "tauc_gap_ev": {"mean": 4.955, "standard_error": 0.045, "cells": 4}, "mean_coordination": {"mean": 4.888, "standard_error": 0.054, "cells": 6}, "mean_bond_length_angstrom": {"mean": 1.865, "standard_error": 0.003, "cells": 6}, "formation_energy_ev_per_atom": {"mean": -2.392, "standard_error": 0.014, "cells": 6}, "reuss_lower_bound_on_youngs_modulus_gpa": 70.118, "neighbours": {"Ge": {"O": {"number": 4.198, "median_distance_angstrom": 1.76}}, "O": {"Ge": {"number": 0.955, "median_distance_angstrom": 1.76}, "Ta": {"number": 1.223, "median_distance_angstrom": 1.946}}, "Ta": {"O": {"number": 5.609, "median_distance_angstrom": 1.946}}}, "spectrum": {"note": "Near and below the gap it includes the defect states that so fast a quench leaves.", "photon_energy_ev": [4.0, 4.5, 5.0, 5.5, 6.0, 6.5, 7.0, 7.5, 8.0], "epsilon_2": [0.0, 0.001, 0.076, 0.513, 1.728, 3.155, 4.086, 4.105, 3.632]}, "notes_on_the_results": {"remarks": ["Cell 4 gave no elastic constants. They came out unstable, which this method's noise can cause.", "HSE06's highest filled and lowest empty levels at Γ, which may be a defect's, lie 4.61, 4.66, 5.00, 4.84 eV apart in the cells. It puts the six levels on each side of the gap 1.14 eV further apart, on average, than r²SCAN does.", "Tauc's line is fitted to the cells' mean r²SCAN spectrum of independent electrons, raised by that much, where α is 30,000 to 200,000 cm⁻¹. α first reaches 10,000 cm⁻¹ at 5.05 eV and 100,000 cm⁻¹ at 5.70 eV.", "The cells' own indices are 1.873, 1.917, 1.918, 1.868, and those cells' mean density is 5.775 g/cm³."]}, "run_times": ["melt and quench on the learned potential PET-MAD-S 1.6 (with VASP's single points, to correct its pressure), 6 runs (97 to 104 atoms): 8,005 to 14,475 s each on 4 vCPUs (AMD EPYC, Intel Xeon).", "r²SCAN+rVV10 relaxation in VASP, 6 runs (97 to 104 atoms): 1,177 to 3,956 s each on 16 vCPUs (AMD EPYC, Intel Xeon).", "r²SCAN response to a field in VASP, 4 runs (97 to 104 atoms): 1,537 to 3,953 s each on 16 vCPUs (AMD EPYC, Intel Xeon).", "r²SCAN response to a field in VASP (again, by damped steps, as the Born charges had missed their sum rule) (104 atoms): 3,497 s on 16 vCPUs (AMD EPYC).", "r²SCAN+rVV10 force constants in VASP, 4 runs (97 to 104 atoms): 875 to 1,981 s each on 16 vCPUs (AMD EPYC).", "r²SCAN+rVV10 elastic constants in VASP, 5 runs (97 to 104 atoms): 1,348 to 2,736 s each on 16 vCPUs (AMD EPYC, Intel Xeon).", "HSE06 levels in VASP, 4 runs (97 to 104 atoms): 273 to 478 s each on 16 vCPUs (AMD EPYC, Intel Xeon).", "r²SCAN optical spectrum in VASP, 4 runs (97 to 104 atoms): 493 to 1,170 s each on 16 vCPUs (AMD EPYC).", "r²SCAN+rVV10 elastic constants in VASP, with no result: 1,988 s on 16 vCPUs (AMD EPYC)."]}